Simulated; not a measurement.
{"formula": "Zr4Ta2Ga3C3", "space_group": "C2/c", "property": "relaxed structure and formation energy", "method": {"name": "r²SCAN", "program": "dft", "known_error": "On alloys and other crystals with few anions or none in our tests, it missed measured formation enthalpies by 0.05 eV per atom and volumes by 1.5% on average. Its competing phases and elements may have used any of our builds. Put on one zero, their energies agreed within 0.13 meV per atom in nine of ten, but about one magnetic run in fifty ended in another state."}, "notes": ["A learned potential took the relaxation's first steps, and DFT finished it. No distortion of lower symmetry was looked for, except any that an order of spins or orbitals brings, so the crystal may be unstable against one.", "The values with spin–orbit coupling rest on a further run, with no atom moved. All the others leave it out.", "The hull is built from a list of measured and predicted phases of these elements, in the same method. Most of those were relaxed by a learned potential and then loosely by DFT, which in a few left the potential's cell as it was.", "In our tests the cohesive energies of 22 transition metals missed by 0.4 eV per atom on average, and a compound carries its elements' errors in proportion.", "The states at the Fermi level are averaged over about 0.1 eV.", "A label such as Zr1 counts that element's sites, in the structure's order.", "The formation energy is relative to ω-Zr (lower in r²SCAN than its usual form), bcc Ta, α-Ga and graphite.", "Our list of phases has no other structure of this formula, so none was compared."], "structure": {"cell": {"a": 9.779, "b": 5.651, "c": 14.145, "beta": 103.37}, "sites": [["Zr", "8f", 0.1155, 0.0784, 0.0959], ["Zr", "8f", 0.2153, 0.0861, 0.4041], ["Ta", "8f", 0.059, 0.4141, 0.9189], ["Ga", "4e", 0, 0.8688, 0.25], ["Ga", "8f", 0.1431, 0.4398, 0.2485], ["C", "4c", 0.25, 0.25, 0], ["C", "8f", 0.0812, 0.2563, 0.5001]], "relaxed_in": "r²SCAN", "before_relaxation": {"source": "a calculated one from the Open Quantum Materials Database", "space_group": "C2/c", "cell": {"a": 9.795, "b": 5.663, "c": 14.269, "beta": 103.31}, "sites": [["Zr", "8f", 0.1154, 0.0784, 0.0951], ["Zr", "8f", 0.2156, 0.0858, 0.4048], ["Ta", "8f", 0.0588, 0.4143, 0.9186], ["Ga", "4e", 0, 0.8729, 0.25], ["Ga", "8f", 0.1457, 0.4352, 0.2485], ["C", "4c", 0.25, 0.25, 0], ["C", "8f", 0.0809, 0.257, 0.5001]]}}, "values": {"formation_energy_eV_per_atom": -0.801, "energy_above_hull_meV_per_atom": 0, "cohesive_energy_eV_per_atom": 6.64, "band_gap_eV": 0.0, "states_at_fermi_level_per_eV_per_atom": 0.3, "unenhanced_sommerfeld_coefficient_mJ_per_K2_per_mol_of_atoms": 0.71, "density_g_per_cm3": 8.49, "volume_Å3_per_atom": 15.85, "magnetic_order": "none", "formation_energy_with_spin_orbit_eV_per_atom": -0.801, "band_gap_with_spin_orbit_eV": 0.0, "states_at_fermi_level_with_spin_orbit_per_eV_per_atom": 0.3, "dimensions_of_bonding": 3, "is_polar": false, "nearest_neighbours_Å": {"Ta–C": 2.16, "Zr–C": 2.31, "Ga–Ga": 2.8}, "neighbours": {"Zr1 and Zr2": "3 C at 2.31 Å, 3 Ga at 2.93 to 2.94 Å, 4 Ta at 3.09 to 3.32 Å and 5 Zr at 3.22 to 3.31 Å", "Ta": "3 C (1 at 2.16 and 2 at 2.17 Å), 3 Ga (1 at 2.82, 1 at 2.83 and 1 at 2.84 Å), 1 Ta at 2.96 Å and 8 Zr at 3.09 to 3.32 Å", "Ga1 and Ga2": "2 Ga at 2.80 to 2.81 Å, 2 Ta at 2.82 to 2.84 Å and 4 Zr at 2.93 to 2.94 Å", "C1": "2 Ta at 2.16 Å and 4 Zr at 2.31 Å [CTa₂Zr₄ octahedron]", "C2": "2 Ta at 2.17 Å and 4 Zr at 2.31 Å [CTa₂Zr₄ octahedron, angles 86 to 95°]"}, "lowest_mixture_of_other_formulas": [{"formula": "Zr5TaC6", "space_group": "C2/m", "share_of_atoms": 0.364, "formation_energy_eV_per_atom": -0.979, "structure_is_from": "Alexandria"}, {"formula": "Zr2Ga3", "space_group": "Fdd2", "share_of_atoms": 0.341, "formation_energy_eV_per_atom": -0.686, "structure_is_from": "the Materials Project"}, {"formula": "Ta2C", "space_group": "P-3m1", "share_of_atoms": 0.204, "formation_energy_eV_per_atom": -0.698, "structure_is_from": "the Materials Project"}, {"formula": "ZrGa", "space_group": "I4_1/amd", "share_of_atoms": 0.091, "formation_energy_eV_per_atom": -0.724, "structure_is_from": "the Materials Project"}], "energy_above_that_mixture_meV_per_atom": -3}, "notes_on_the_results": {"notes": ["Through its 3 C, each Zr shares edges with 2 Zr and 1 Ta, and corners with 5 Zr (Zr–C–Zr 89 to 180°) and 4 Ta. Through its 3 C, Ta shares edges with 2 Zr and 1 Ta, and corners with 8 Zr and 1 Ta (Ta–C–Ta 180°). That count leaves out Ga.", "No lower state came from starting with parallel spins."]}, "run_times": {"relaxation_and_ground_state": ["The learned potential PET-MAD, first guess at the structure, which DFT may not use (24 atoms): 11 s on 4 vCPUs (AMD EPYC).", "r²SCAN single point, 5 runs (24 atoms): from 7 s (100 k-points, light settings) to 29 s (243 k-points) on 16 vCPUs, summing to 76 s.", "r²SCAN relaxation, 2 runs (24 atoms): 60 s (243 k-points, 4 steps) and 64 s (120 k-points, 5 steps) on 16 vCPUs (Intel Xeon).", "r²SCAN single point with band energies (24 atoms, 144 k-points, bands at 164 k-points): 75 s on 16 vCPUs (Intel Xeon).", "r²SCAN single point with density of states (24 atoms, 50 k-points, 400-point k-mesh for the density of states): 15 s on 16 vCPUs (AMD EPYC).", "r²SCAN+SOC single point with density of states (24 atoms, 50 k-points, 400-point k-mesh for the density of states): 60 s on 16 vCPUs (AMD EPYC).", "Together these used 94 vCPU-minutes."]}}